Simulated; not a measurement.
{"formula": "ZnIn2GaSn2", "space_group": "Ibam", "property": "Mössbauer parameters", "of": {"nucleus": "119Sn"}, "method": {"name": "r²SCAN", "program": "dft", "known_error": "In our tests its isomer shifts missed 27 measured ones by 0.12 mm/s on average, and its splittings were typically a quarter off, and too large for tin(II)."}, "notes": ["The parameters are for atoms at rest. Velocities are for the γ ray of 23.87 keV. The splitting has the sign of eQVzz, for the excited level's tabulated quadrupole moment Q of −132 mb (Stone, IAEA, INDC(NDS)-0833, 2021).", "The isomer shift is against CaSnO₃ or SnO₂, from the density at the nucleus by a straight line that is fitted to the measured shifts of 27 sites. How well it ranks similar crystals hasn't been tested.", "Spin–orbit coupling is left out, which can move the gradients at and beside In and Sn. In our tests it moved some heavy elements' by next to nothing, and Bi's in Bi₂Se₃ by over half.", "Where the asymmetry is near 1, the signs and Vzz's axis say little.", "The remaining notes are on the crystal's structure and ground state.", "r²SCAN puts grey tin, the reference for Sn, about 0.1 eV per atom too far below white tin, the metal (against the real difference in Mehl et al., arXiv:2010.07168). So a metal's formation energy can be about 0.1 eV too high for each Sn atom, as our fit to measured intermetallics also finds, with a wide scatter. That changes its energy above the hull only where elemental Sn is a competing phase."], "structure": {"cell": {"a": 6.188, "b": 15.958, "c": 5.976}, "sites": [["Zn", "4a", 0, 0, 0.25], ["In", "8j", 0.2347, 0.3176, 0], ["Ga", "4b", 0.5, 0, 0.25], ["Sn", "8j", 0.2353, 0.12, 0]], "relaxed_in": "r²SCAN", "starting_structure": "a calculated one from the Alexandria database"}, "values": {"sites": {"Sn": {"isomer_shift_mm_per_s": 2.33, "quadrupole_splitting_mm_per_s": -0.31, "Vzz_1e21_V_per_m2": 3.33, "asymmetry": 0.83, "Vzz_axis": "at 87° to its shortest bond (to Zn)"}}}, "ground_state": {"method": "r²SCAN", "program": "dft", "energy_above_hull_meV_per_atom": 126, "magnetic_order": "none"}, "notes_on_the_results": {"notes": ["At Sn, a coarser mesh of k-points changes the quadrupole splitting by 0.02 mm/s.", "By Löwdin's projections, Sn's valence shell holds 1.46 s and 2.80 p electrons, of which the p orbital along the axis of Vzz holds 0.84 electrons, and the two across it 0.98 each on average. These counts move charge from anions to cations, so they compare only between sites with like neighbours, and to about 0.03 electron. In our tests an imbalance of under 0.2 electron followed the gradient poorly. In a few test crystals an s electron was worth about +3.6 mm/s of shift, and a p electron −0.4."]}, "run_times": {"this_property": ["r²SCAN single point with electric field gradients (12 atoms, 768 k-points): 25 s on 16 vCPUs (AMD EPYC).", "r²SCAN single point with electric field gradients (12 atoms, 288 k-points): 24 s on 4 vCPUs (AMD EPYC).", "r²SCAN single point (12 atoms, 320 k-points): 15 s on 16 vCPUs (AMD EPYC).", "Together these used 12 vCPU-minutes."]}}